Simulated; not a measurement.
{"formula": "TiFe2Pt9", "space_group": "P4/mmm", "property": "magnetic moments under pressure", "method": {"name": "r²SCAN, from cells of slightly less and more volume with the shape and atoms relaxed, at 0 K", "program": "dft", "known_error": "In our tests of r²SCAN on three strongly magnetic metals, the net moment's fall with pressure was within 12% of the measured one in two of them, but three times too small in YFe₂, and in 29 crystals whose d ln m/d ln V was 1 or more, another meta-GGA found no magnetic order in half, and typically differed by a factor of two in the rest."}, "notes": ["The values leave out spin–orbit coupling.", "The remaining notes are on the crystal's structure and ground state.", "r²SCAN can give a metal moments that are too large, or that the real one lacks, and can choose the wrong order."], "values": {"log_moment_slope_with_log_volume": 0.26, "hydrostatic_bulk_modulus_GPa": 252}, "structure": {"cell": {"a": 3.894, "c": 11.695}, "sites": [["Ti", "1a", 0, 0, 0], ["Fe", "2g", 0, 0, 0.3375], ["Pt", "1c", 0.5, 0.5, 0], ["Pt", "2e", 0, 0.5, 0.5], ["Pt", "2h", 0.5, 0.5, 0.3332], ["Pt", "4i", 0, 0.5, 0.1661]], "relaxed_in": "r²SCAN", "starting_structure": "a calculated one from the Alexandria database"}, "ground_state": {"method": "r²SCAN", "program": "dft", "energy_above_hull_meV_per_atom": 0, "magnetic_order": "antiferromagnetic"}, "notes_on_the_results": {"notes": ["With 2% less and more volume (steps of 0.02 in ln V), and the shape and atoms relaxed, in the same magnetic order, the pressure changes by +5.29 and −4.78 GPa, which is a bulk modulus of 252 GPa. Each 1% of volume changes a by 0.33% and c by 0.34%.", "The integral of the spin density's size, which is 0.67 μB per atom, changes by −0.54% when squeezed and by +0.50% when stretched, so d ln m/d ln V is 0.26."]}, "run_times": {"this_property": ["r²SCAN relaxation in a fixed cell, 6 runs (24 atoms, 320 k-points, spin-polarised): from 50 s (2 steps) to 2.8 min (3 steps) on 16 vCPUs, summing to 7.8 min."]}}